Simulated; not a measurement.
{"formula": "Mg4Cu", "space_group": "I4/m", "property": "orbital make-up of the electronic states", "method": {"name": "r²SCAN, with Löwdin's projections of the states", "program": "our DFT code", "known_error": "In our tests on 61 crystals, our DFT code and VASP agreed within 0.05 eV on a centre and 1 point on a share nine times in ten, but another choice of orbitals often changes a share by 10 to 60% of itself, and typically moves a centre by 0.1 eV, or by 0.3 for an early metal's d and 0.7 for a metal's p."}, "notes": ["Our DFT code projects the states on free atoms' orbitals, made orthogonal by Löwdin's method, and our own script averages over energy, so counts and shares are approximate.", "A shell's centre is the mean energy of the middle 80% of its filled states, over all its element's atoms, and its marks are the means around their 10% and 90% points. Its count includes its share of the bonds, so a formally empty shell has one too.", "Energies are from the Fermi level, and states are counted down to −12 eV. A shell may have gaps between its marks, so its centre is a mean and needn't be a level. Weight in a distant band can pull a mark far out, and the centre too.", "Densities of states are of both spins, and are converged to about 5%, except beside narrow peaks and in dips. Those at the Fermi level are averaged over about 0.1 eV, so beside a steep edge they take in its tail."], "caution": "Some of these results are doubtful; see the notes after them.", "structure": {"cell": {"a": 7.815, "c": 3.184}, "sites": [["Mg", "8h", 0.229, 0.4219, 0], ["Cu", "2a", 0, 0, 0]], "relaxed_in": "r²SCAN", "starting_structure": "a calculated one from the Alexandria database"}, "values": {"filled_shells": {"Cu 3d": {"electrons_per_atom": 9.9, "centre_eV": -3.37, "lower_mark_eV": -3.8, "upper_mark_eV": -2.9}}, "states_at_the_fermi_level_per_eV_per_atom": 0.3, "mean_states_per_eV_per_atom_in_ranges_from_the_fermi_level": {"−1.5 to 0 eV": 0.33, "−0.3 to 0 eV": 0.3, "0 to 0.3 eV": 0.33, "0 to 1.5 eV": 0.37}, "shares_at_the_fermi_level_percent": {"Cu 3d": 3, "the rest": 97}, "states_at_the_fermi_level_per_eV_per_atom_of_its_element": {"Cu 3d": 0.049}}, "ground_state": {"method": "r²SCAN", "program": "our DFT code", "energy_above_hull_meV_per_atom": 44, "magnetic_order": "none"}, "notes_on_the_results": {"notes": ["Within 1.5 eV of the Fermi level the density of states, per eV and atom and averaged over about 0.1 eV, is highest (0.44) at the upper end of that range. Within 1.5 eV of the Fermi level it is lowest (0.28) at −0.60 eV.", "The rest of the states lies in shells that aren't named, such as most elements' outer s, or in no orbital, as between the atoms. At the Fermi level it is so large that the named shells are a poor description. Most metals' empty p shells aren't projected on, so their neighbours' counts and shares take in part of that weight."]}, "run_times": {"this_property": ["Our DFT code, r²SCAN single point with density of states (5 atoms, 12×12×12 k-mesh, 22×22×22 k-mesh for the density of states): 23 s on 16 vCPUs (AMD EPYC)."]}}